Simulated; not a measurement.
{"formula": "In4GaBr5", "space_group": "I4/m", "property": "electric field gradients and quadrupole couplings", "method": {"name": "r²SCAN+rVV10", "program": "dft", "known_error": "In our tests on 74 crystals, 83 quadrupole couplings of various elements lay typically 10% from the measured ones, and within 25% four times in five, though small ones can be far off."}, "notes": ["The gradients are for atoms at rest. Vzz is the tensor's principal value of largest size. A coupling is the size of eQVzz/h, for the isotope's tabulated quadrupole moment Q (Stone, IAEA, INDC(NDS)-0833, 2021). A site's number counts its element's sites in the structure's order.", "Spin–orbit coupling is left out, which can move the gradients at and beside In. In our tests it moved some heavy elements' by next to nothing, and Bi's in Bi₂Se₃ by over half.", "The remaining notes are on the crystal's structure and ground state.", "The gap of a halide in r²SCAN+rVV10 is typically 25 to 35% too narrow, by our tests."], "caution": "Some of these results are doubtful; see the notes after them.", "structure": {"cell": {"a": 10.279, "c": 6.372}, "sites": [["In", "8h", 0.1912, 0.4091, 0], ["Ga", "2a", 0, 0, 0], ["Br", "2b", 0, 0, 0.5], ["Br", "8h", 0.1211, 0.7311, 0]], "relaxed_in": "r²SCAN+rVV10", "starting_structure": "a calculated one from the Alexandria database"}, "values": {"sites": {"In": {"Vzz_1e21_V_per_m2": 3.15, "asymmetry": 0.88, "isotope": "115In", "quadrupole_coupling_size_MHz": 58.7, "highest_NQR_line_MHz": 9.15}, "Ga": {"Vzz_1e21_V_per_m2": 1.66, "asymmetry": 0.0, "isotope": "69Ga", "quadrupole_coupling_size_MHz": 6.87, "highest_NQR_line_MHz": 3.44}, "Br1": {"Vzz_1e21_V_per_m2": -2.49, "asymmetry": 0.0, "Vzz_axis": "along c (towards a neighbouring Ga)", "isotope": "79Br", "quadrupole_coupling_size_MHz": 18.6, "highest_NQR_line_MHz": 9.31}, "Br2": {"Vzz_1e21_V_per_m2": -2.52, "asymmetry": 0.27, "Vzz_axis": "at right angles to c", "isotope": "79Br", "quadrupole_coupling_size_MHz": 18.8, "highest_NQR_line_MHz": 9.5}}}, "ground_state": {"method": "r²SCAN+rVV10", "program": "dft", "energy_above_hull_meV_per_atom": 100, "magnetic_order": "none"}, "notes_on_the_results": {"notes": ["By Löwdin's projections, Br1's p orbital along the axis of Vzz holds 1.78 electrons, and the two across it 1.77 each on average; Br2's p orbital along the axis of Vzz holds 1.78 electrons, and the two across it 1.77 each on average. These counts move charge from anions to cations, so they compare only between sites with like neighbours, and to about 0.03 electron. In our tests an imbalance of under 0.2 electron followed the gradient poorly.", "Where the asymmetry is near 1, Vzz's sign and axis say little.", "The remaining notes are on the crystal's structure and ground state.", "The crystal's relaxation began in space group I4 with 10 atoms in the primitive cell, and ended within 0.03 Å of the higher symmetry of space group I4/m."]}, "run_times": {"this_property": ["r²SCAN+rVV10 single point with electric field gradients (10 atoms, 108 k-points): 26 s on 4 vCPUs (Intel Xeon).", "r²SCAN+rVV10 single point (10 atoms, 108 k-points): 30 s on 4 vCPUs (Intel Xeon).", "Together these used 3.7 vCPU-minutes."]}}